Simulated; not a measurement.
{"formula": "Ti5Sb3", "space_group": "Pnma", "property": "relaxed structure and formation energy", "method": {"name": "r²SCAN", "program": "dft", "known_error": "On compounds other than oxides and halides in our tests, it missed measured formation enthalpies by 0.06 eV per atom and volumes by 1.6% on average. Its competing phases and elements may have used one too. Put on one zero, their energies agreed within 0.13 meV per atom in nine of ten, but about one magnetic run in fifty ended in another state."}, "notes": ["A learned potential took the relaxation's first steps, and DFT finished it. No distortion of lower symmetry was looked for, except any that an order of spins or orbitals brings, so the crystal may be unstable against one.", "The values with spin–orbit coupling rest on a further run, with no atom moved and the spins started along c. All the others leave it out.", "The hull is built from a list of measured and predicted phases of these elements, in the same method. Most of those were relaxed by a learned potential and then loosely by DFT, which in a few left the potential's cell as it was.", "In our tests the cohesive energies of 22 transition metals missed by 0.4 eV per atom on average, and a compound carries its elements' errors in proportion.", "The states at the Fermi level are averaged over about 0.1 eV.", "A label such as Ti1 counts that element's sites, in the structure's order.", "The formation energy is relative to ω-Ti (lower in r²SCAN than its usual form) and rhombohedral Sb."], "caution": "Some of these results are doubtful; see the notes after them.", "structure": {"cell": {"a": 10.233, "b": 8.322, "c": 7.193}, "sites": [["Ti", "4c", 0.0046, 0.25, 0.0224], ["Ti", "4c", 0.2368, 0.25, 0.32], ["Ti", "4c", 0.2801, 0.25, 0.8291], ["Ti", "8d", 0.0589, 0.0632, 0.7059], ["Sb", "4c", 0.4748, 0.25, 0.0893], ["Sb", "8d", 0.177, 0.5089, 0.0671]], "relaxed_in": "r²SCAN", "before_relaxation": {"source": "a measured one from the Crystallography Open Database", "space_group": "Pnma", "cell": {"a": 10.217, "b": 8.328, "c": 7.146}, "sites": [["Ti", "4c", 0.0053, 0.25, 0.0215], ["Ti", "4c", 0.2354, 0.25, 0.3172], ["Ti", "4c", 0.2816, 0.25, 0.8316], ["Ti", "8d", 0.0571, 0.0582, 0.7017], ["Sb", "4c", 0.4763, 0.25, 0.0896], ["Sb", "8d", 0.1772, 0.5092, 0.0661]]}}, "values": {"formation_energy_eV_per_atom": -0.562, "energy_above_hull_meV_per_atom": 0, "cohesive_energy_eV_per_atom": 4.44, "band_gap_eV": 0.0, "states_at_fermi_level_per_eV_per_atom": 0.7, "unenhanced_sommerfeld_coefficient_mJ_per_K2_per_mol_of_atoms": 1.66, "density_g_per_cm3": 6.56, "volume_Å3_per_atom": 19.14, "magnetic_order": "antiferromagnetic", "kind_of_order_is_decided_in_this_method": false, "net_moment_μB_per_formula_unit": 0.0, "formation_energy_with_spin_orbit_eV_per_atom": -0.561, "band_gap_with_spin_orbit_eV": 0.0, "states_at_fermi_level_with_spin_orbit_per_eV_per_atom": 0.7, "dimensions_of_bonding": 3, "is_polar": false, "nearest_neighbours_Å": {"Ti–Sb": 2.73}, "neighbours": {"Ti1": "5 Sb (2 at 2.80 and 3 at 2.81 Å) and 8 Ti at 2.81 to 3.42 Å", "Ti2": "6 Sb at 2.76 to 2.95 Å and 4 Ti (1 at 2.97, 1 at 3.20 and 2 at 3.44 Å)", "Ti3": "5 Sb (1 at 2.73, 2 at 2.79 and 2 at 2.95 Å) and 6 Ti at 2.89 to 3.42 Å", "Ti4": "5 Sb at 2.76 to 2.95 Å and 7 Ti at 2.81 to 3.44 Å", "Sb1": "8 Ti at 2.73 to 2.95 Å [triangular dodecahedron]", "Sb2": "9 Ti at 2.79 to 2.95 Å"}, "shortest_distances_of_other_pairs_Å": {"Sb–Sb": 3.74}, "lowest_mixture_of_other_formulas": [{"formula": "Ti10Sb7", "space_group": "P-31m", "share_of_atoms": 0.531, "formation_energy_eV_per_atom": -0.566, "structure_is_by_analogy": true}, {"formula": "Ti2Sb", "space_group": "Cmce", "share_of_atoms": 0.469, "formation_energy_eV_per_atom": -0.551, "structure_is_from": "our own calculations"}], "energy_above_that_mixture_meV_per_atom": -3}, "measured": ["Measured at an unlisted temperature: a = 10.217 Å, b = 8.328 Å and c = 7.146 Å (Acta Chemica Scandinavica A 31, 889, 1977; COD 1527140). The relaxed volume is 0.7% larger. In the measured cell, the relaxed fractional coordinates put every atom within 0.06 Å of its measured place.", "Measured: volume 19.00 Å³/atom (diffraction)."], "notes_on_the_results": {"notes": ["Learned potentials relaxed some other structures of this formula and put them higher, and DFT didn't calculate them, so one may still be lower. The nearest is in space group P6_3/mcm, and is estimated to lie about 25 meV per atom higher.", "The relaxed crystal is itself among the listed phases, one from the Materials Project, and the Materials Project or the COD lists a sample in its space group.", "The magnetic order is undecided, since the lowest states are too close to rank with confidence. DFT often gives a metal weak moments that the real one lacks, so this one's may not be real.", "In its magnetic order, a distortion strains the crystal by up to 0.3% and shifts atoms by up to 0.04 Å, which is averaged out in the structure that is given."]}, "run_times": {"relaxation_and_ground_state": ["The learned potential PET-MAD, first guess at the structure, which DFT may not use (32 atoms): 10 s on 4 vCPUs (AMD EPYC).", "r²SCAN single point (32 atoms, 16 k-points, spin-polarised): 3.1 min on 4 vCPUs (AMD EPYC).", "r²SCAN single point, 37 runs (spin-polarised, light settings): from 88 s to 38 min (both of those: 32 atoms, 72 k-points) on 16 vCPUs (AMD EPYC), summing to 6.9 h.", "r²SCAN single point, 25 runs (32 atoms, 72 k-points, spin-polarised, light settings): 5.2 to 20 min each on 32 vCPUs (AMD EPYC), summing to 4.9 h.", "r²SCAN relaxation, 4 runs: from 44 s (32 atoms, 72 k-points, 7 steps) to 13 min (64 atoms, 105 k-points, spin-polarised, 6 steps) on 16 vCPUs (AMD EPYC), summing to 16 min.", "r²SCAN single point, 31 runs: from 19 s (32 atoms, 72 k-points, light settings) to 3.4 min (32 atoms, 72 k-points, spin-polarised, light settings) on 16 vCPUs (AMD EPYC), summing to 48 min.", "r²SCAN single point, with its SCF unconverged, 14 runs (32 atoms, 72 k-points, spin-polarised, light settings): 9.6 to 32 min each on 16 vCPUs (AMD EPYC), summing to 5.3 h.", "r²SCAN single point with band energies (64 atoms, 105 k-points, bands at 88 k-points, spin-polarised): 8.8 min on 16 vCPUs (AMD EPYC).", "r²SCAN single point with density of states (64 atoms, 3×3×3 k-mesh, 6×6×6 k-mesh for the density of states, spin-polarised): 4.8 min on 16 vCPUs (AMD EPYC).", "r²SCAN+SOC single point with density of states (64 atoms, 3×3×3 k-mesh, 6×6×6 k-mesh for the density of states): 5.7 h on 16 vCPUs (AMD EPYC).", "Together these used 463 vCPU-hours."]}}